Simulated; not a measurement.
{"formula": "Hf2TiNi2Pd2As4", "space_group": "Pm", "property": "relaxed structure and formation energy", "method": {"name": "r²SCAN", "program": "dft", "known_error": "On compounds other than oxides and halides in our tests, it missed measured formation enthalpies by 0.06 eV per atom and volumes by 1.6% on average. Its competing phases and elements may have used any of our builds. Put on one zero, their energies agreed within 0.13 meV per atom in nine of ten, but about one magnetic run in fifty ended in another state."}, "notes": ["A learned potential took the relaxation's first steps, and DFT finished it. No distortion of lower symmetry was looked for, except any that an order of spins or orbitals brings, so the crystal may be unstable against one.", "The values with spin–orbit coupling rest on a further run, with no atom moved. All the others leave it out.", "The hull is built from a list of measured and predicted phases of these elements, in the same method. Most of those were relaxed by a learned potential and then loosely by DFT, which in a few left the potential's cell as it was.", "In our tests the cohesive energies of 22 transition metals missed by 0.4 eV per atom on average, and a compound carries its elements' errors in proportion.", "The states at the Fermi level are averaged over about 0.1 eV.", "A label such as Hf1 counts that element's sites, in the structure's order.", "The formation energy is relative to hcp Hf, ω-Ti (lower in r²SCAN than its usual form), ferromagnetic fcc Ni, fcc Pd (ferromagnetic in r²SCAN, unlike the real metal; the moments lower that metal by about 10 meV per Pd atom) and black As (not its usual form).", "Our list of phases has no other structure of this formula, so none was compared."], "values": {"formation_energy_eV_per_atom": -0.799, "energy_above_hull_meV_per_atom": 13, "cohesive_energy_eV_per_atom": 5.02, "band_gap_eV": 0.0, "states_at_fermi_level_per_eV_per_atom": 0.16, "unenhanced_sommerfeld_coefficient_mJ_per_K2_per_mol_of_atoms": 0.39, "density_g_per_cm3": 9.46, "volume_Å3_per_atom": 16.51, "magnetic_order": "none", "formation_energy_with_spin_orbit_eV_per_atom": -0.796, "band_gap_with_spin_orbit_eV": 0.0, "states_at_fermi_level_with_spin_orbit_per_eV_per_atom": 0.17, "dimensions_of_bonding": 3, "is_polar": true, "nearest_neighbours_Å": {"Ni–As": 2.34, "Pd–As": 2.47, "Hf–As": 2.58, "Ti–As": 2.64}, "neighbours": {"Hf1": "5 As (1 at 2.58, 2 at 2.69 and 2 at 2.78 Å), 3 Pd (1 at 2.91 and 2 at 2.94 Å), 3 Ni (1 at 3.11 and 2 at 3.14 Å) and 2 Ti at 3.30 and 3.45 Å", "Hf2": "5 As (2 at 2.67, 1 at 2.76 and 2 at 2.81 Å), 3 Ni (1 at 2.74 and 2 at 2.84 Å), 3 Pd (2 at 2.97 and 1 at 3.10 Å) and 2 Ti at 3.45 Å [1 more As at 3.45 Å]", "Ti": "5 As (2 at 2.64, 1 at 2.77 and 2 at 2.81 Å), 3 Ni (1 at 2.70 and 2 at 2.83 Å), 3 Pd (2 at 2.89 and 1 at 3.20 Å) and 4 Hf (1 at 3.30 and 3 at 3.45 Å) [1 more As at 3.57 Å]", "Ni1": "4 As (2 at 2.34, 1 at 2.41 and 1 at 2.45 Å), 2 Ni at 2.60 Å, 1 Ti at 2.70 Å and 3 Hf (2 at 2.84 and 1 at 3.11 Å) [NiAs₄ tetrahedron, angles 101 to 115°]", "Ni2": "4 As (1 at 2.35, 1 at 2.39 and 2 at 2.42 Å), 2 Ni at 2.60 Å, 3 Hf (1 at 2.74 and 2 at 3.14 Å) and 2 Ti at 2.83 Å [NiAs₄ tetrahedron, angles 102 to 114°]", "Pd1": "4 As (1 at 2.47, 2 at 2.56 and 1 at 2.64 Å), 2 Pd at 2.88 Å, 3 Hf (1 at 2.91 and 2 at 2.97 Å) and 1 Ti at 3.20 Å [PdAs₄ tetrahedron, angles 92 to 120°]", "Pd2": "4 As (2 at 2.50, 1 at 2.56 and 1 at 2.80 Å), 2 Pd at 2.88 Å, 2 Ti at 2.89 Å and 3 Hf (2 at 2.94 and 1 at 3.10 Å) [PdAs₄ tetrahedron, uneven bonds, angles 91 to 121°]", "As1": "3 Ni (2 at 2.42 and 1 at 2.45 Å), 1 Pd at 2.47 Å and 3 Hf (1 at 2.58 and 2 at 2.81 Å)", "As2": "1 Ni at 2.41 Å, 3 Pd (2 at 2.50 and 1 at 2.64 Å), 2 Hf at 2.67 Å and 1 Ti at 2.77 Å", "As3": "1 Ni at 2.35 Å, 3 Pd (2 at 2.56 and 1 at 2.80 Å), 2 Ti at 2.64 Å and 3 Hf (1 at 2.76 and 2 at 2.78 Å)", "As4": "3 Ni (2 at 2.34 and 1 at 2.39 Å), 1 Pd at 2.56 Å, 2 Hf at 2.69 Å and 2 Ti at 2.81 Å"}, "shortest_distances_of_other_pairs_Å": {"Hf–Hf": 3.82, "Ti–Ti": 3.82}, "lowest_mixture_of_other_formulas": [{"formula": "Hf3Pd4As4", "space_group": "Pm", "share_of_atoms": 0.43, "formation_energy_eV_per_atom": -0.847, "structure_is_from": "OQMD"}, {"formula": "Ti3Ni4As4", "space_group": "Pm", "share_of_atoms": 0.333, "formation_energy_eV_per_atom": -0.76, "structure_is_from": "OQMD"}, {"formula": "Hf3Ni3As4", "space_group": "I-43d", "share_of_atoms": 0.199, "formation_energy_eV_per_atom": -0.851, "structure_is_from": "Alexandria"}, {"formula": "HfPd5As", "space_group": "P4/mmm", "share_of_atoms": 0.034, "formation_energy_eV_per_atom": -0.684, "structure_is_from": "Alexandria"}, {"formula": "NiPd2As2", "space_group": "Ibam", "share_of_atoms": 0.004, "formation_energy_eV_per_atom": -0.381, "structure_is_by_analogy": true}], "energy_above_that_mixture_meV_per_atom": 13}, "structure": {"cell": {"a": 6.484, "b": 3.819, "c": 7.333, "beta": 90.91}, "sites": [["Hf", "1a", 0, 0, 0], ["Hf", "1b", 0.4428, 0.5, 0.5121], ["Ti", "1a", 0.5142, 0, 0.1271], ["Ni", "1a", 0.5949, 0, 0.767], ["Ni", "1b", 0.3553, 0.5, 0.8764], ["Pd", "1a", 0.1204, 0, 0.384], ["Pd", "1b", 0.8182, 0.5, 0.2566], ["As", "1a", 0.2207, 0, 0.7106], ["As", "1a", 0.7238, 0, 0.46], ["As", "1b", 0.24, 0.5, 0.178], ["As", "1b", 0.7211, 0.5, 0.9166]], "relaxed_in": "r²SCAN", "before_relaxation": {"source": "a calculated one from the Open Quantum Materials Database", "space_group": "Pm", "cell": {"a": 6.471, "b": 3.848, "c": 7.407, "beta": 90.69}, "sites": [["Hf", "1a", 0, 0, 0], ["Hf", "1b", 0.4432, 0.5, 0.5104], ["Ti", "1a", 0.5144, 0, 0.1288], ["Ni", "1a", 0.5955, 0, 0.7649], ["Ni", "1b", 0.3488, 0.5, 0.8744], ["Pd", "1a", 0.1227, 0, 0.3828], ["Pd", "1b", 0.8197, 0.5, 0.2557], ["As", "1a", 0.2169, 0, 0.7082], ["As", "1a", 0.7275, 0, 0.4591], ["As", "1b", 0.2403, 0.5, 0.1778], ["As", "1b", 0.7195, 0.5, 0.9167]]}}, "notes_on_the_results": {"notes": ["Through its 5 As, Hf1 shares edges with 2 Hf, 2 Ti, 3 Ni and 3 Pd, and corners with 4 Hf (Hf–As–Hf 132 to 136°), 4 Ti, 5 Ni and 3 Pd. Through its 5 As, Hf2 shares edges with 2 Hf, 2 Ti, 3 Ni and 3 Pd, and corners with 4 Hf (Hf–As–Hf 132 to 136°), 3 Ni and 5 Pd. Through its 5 As, Ti shares edges with 4 Hf, 2 Ti, 3 Ni and 3 Pd, and corners with 4 Hf, 3 Ni and 5 Pd. Through its 4 As, Ni1 shares edges with 3 Hf, 1 Ti and 2 Ni, and corners with 3 Hf, 3 Ti, 2 Ni (Ni–As–Ni 109°) and 6 Pd. Through its 4 As, Ni2 shares edges with 3 Hf, 2 Ti and 2 Ni, and corners with 5 Hf, 2 Ni (Ni–As–Ni 104°) and 6 Pd. Through its 4 As, Pd1 shares edges with 3 Hf, 1 Ti and 2 Pd, and corners with 5 Hf, 3 Ti, 6 Ni and 2 Pd (Pd–As–Pd 96°). Through its 4 As, Pd2 shares edges with 3 Hf, 2 Ti and 2 Pd, and corners with 3 Hf, 2 Ti, 6 Ni and 2 Pd (Pd–As–Pd 99°).", "No lower state came from starting with parallel or opposed spins.", "It has no gap, as the valence and conduction bands overlap, by at least 0.24 eV.", "With spin–orbit coupling it has no gap, as the valence and conduction bands overlap by at least 0.23 eV. Without it there is none, as they overlap by at least 0.24 eV. The two overlaps come from different k-points, so a change in them needn't all be the coupling's."]}, "run_times": {"relaxation_and_ground_state": ["The learned potential PET-OMat, first guess at the structure, which DFT may not use (11 atoms): 8 s on 4 vCPUs (Intel Xeon).", "r²SCAN single point, 3 runs (11 atoms): from 51 s (192 k-points, light settings) to 1.7 min (48 k-points, spin-polarised) on 4 vCPUs (Intel Xeon), summing to 3.5 min.", "r²SCAN single point, 8 runs: from 10 s (11 atoms, 192 k-points, spin-polarised, light settings) to 61 s (22 atoms, 96 k-points, spin-polarised, light settings) on 16 vCPUs, summing to 5.7 min.", "r²SCAN relaxation (11 atoms, 210 k-points, 6 steps): 62 s on 16 vCPUs (Intel Xeon).", "r²SCAN single point with band energies, 3 runs (11 atoms, 240 k-points): from 19 s (bands at 35 k-points) to 52 s (bands at 334 k-points) on 16 vCPUs, summing to 1.9 min.", "r²SCAN single point with density of states (11 atoms, 96 k-points, 768-point k-mesh for the density of states): 35 s on 16 vCPUs (Intel Xeon).", "r²SCAN+SOC single point with density of states (11 atoms, 96 k-points, 768-point k-mesh for the density of states): 57 s on 16 vCPUs (AMD EPYC).", "r²SCAN+SOC single point with band energies (11 atoms, 96 k-points, bands at 15 k-points): 64 s on 16 vCPUs (Intel Xeon).", "Together these used 3.2 vCPU-hours."]}}